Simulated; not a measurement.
{"formula": "C4H4CdCl2N6", "space_group": "C2/c", "property": "Bader charges", "method": {"name": "r²SCAN+rVV10, with Bader's analysis of the density", "program": "our DFT code", "known_error": "In our tests on over 100 crystals, our DFT code's and VASP's mean charges of an element differed by 0.01 e in the median, and by about 0.3 e at most, in perchlorates, where our DFT code's match a calculation with all the electrons."}, "notes": ["Sites are numbered by element in the order of the structure's list, and are given only where an element's atoms differ by 0.05 e or more.", "A Bader charge is not an oxidation state: in a salt it's usually smaller, and in an alloy it also counts how the atoms share the space.", "Our own script averages the atoms' charges, and gives any maximum of the density on a bond between two like atoms of a non-metal or metalloid to those atoms.", "The remaining notes are on the crystal's structure and ground state.", "The gap in r²SCAN+rVV10 is typically 20 to 30% too narrow, by our tests."], "structure": {"cell": {"a": 21.226, "b": 6.269, "c": 13.73, "beta": 105.35}, "sites": [["Cd", "8f", 0.0007, 0.3386, 0.3932], ["C", "8f", 0.1141, 0.0198, 0.7204], ["C", "8f", 0.1216, 0.0088, 0.3825], ["C", "8f", 0.1797, 0.4693, 0.8125], ["C", "8f", 0.2447, 0.2619, 0.1172], ["N", "8f", 0.0744, 0.1303, 0.2328], ["N", "8f", 0.0794, 0.1485, 0.3343], ["N", "8f", 0.1452, 0.0977, 0.8132], ["N", "8f", 0.1906, 0.2576, 0.8337], ["N", "8f", 0.2181, 0.073, 0.1081], ["N", "8f", 0.2341, 0.4261, 0.3466], ["H", "8f", 0.1214, 0.0769, 0.6502], ["H", "8f", 0.1372, 0.0207, 0.963], ["H", "8f", 0.1323, 0.47, 0.2728], ["H", "8f", 0.221, 0.4122, 0.092], ["Cl", "4a", 0, 0, 0], ["Cl", "4e", 0, 0.6125, 0.25], ["Cl", "8f", 0.0932, 0.4967, 0.5409]], "relaxed_in": "r²SCAN+rVV10", "starting_structure": "a measured one from the Crystallography Open Database"}, "values": {"mean_charges_e": {"Cd": 1.25, "C": 1.07, "N": -0.84, "H": 0.21, "Cl": -0.68}, "charges_of_unlike_sites_e": {"N1": -0.81, "N2": -0.81, "N3": -0.93, "N4": -0.93, "N5": -0.78, "N6": -0.77, "H1": 0.23, "H2": 0.24, "H3": 0.18, "H4": 0.19}, "mean_basin_volumes_Å3": {"Cd": 15.4, "C": 8.9, "N": 13.3, "H": 5.3, "Cl": 32.1}}, "ground_state": {"method": "r²SCAN+rVV10", "program": "our DFT code", "energy_above_hull_meV_per_atom": 323, "magnetic_order": "none"}, "run_times": {"this_property": ["Our DFT code, r²SCAN+rVV10 single point with Bader charges (68 atoms, 60 k-points): 60 s on 16 vCPUs (AMD EPYC)."]}}